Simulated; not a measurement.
{"formula": "Cs2PdSe8", "space_group": "I4_1/acd", "property": "the gap and the moments in a hybrid functional", "method": {"name": "a hybrid functional, starting from the crystal as relaxed in r²SCAN+rVV10", "program": "dft", "settings": {"hybrid": "PBE0"}, "run_in": "PBE0", "as_run": ["The DFT code calculated the crystal as relaxed in r²SCAN+rVV10, with no atom moved, in PBE0, which has 25% exact exchange at every range, with the rest of exchange and correlation from PBE."], "in_general": "Bands and any moments are made self-consistent in the hybrid from the ground state's magnetic order, with atoms held and without spin–orbit coupling. The less a crystal screens, the more exact exchange it needs. In our tests against 125 nonmagnetic solids' measured gaps, HSE06 was mostly nearer where PBE0 gave under 5 eV, which averaged 0.5 too wide. PBE0 was nearer above. Beyond 6.5 eV both fell short. The DFT code gives the levels and the moments, and our own scripts find the band edges among them."}, "notes": ["The DFT code calculated the crystal as relaxed in r²SCAN+rVV10, with no atom moved, in PBE0, which has 25% exact exchange at every range, with the rest of exchange and correlation from PBE."], "structure": {"origin_choice": 2, "cell": {"a": 15.015, "c": 12.819}, "sites": [["Cs", "16f", 0.1164, 0.3664, 0.125], ["Pd", "8a", 0, 0.25, 0.375], ["Se", "32g", 0.0295, 0.0902, 0.8856], ["Se", "32g", 0.0953, 0.0031, 0.343]], "relaxed_in": "r²SCAN+rVV10", "starting_structure": "a calculated one from the Materials Project"}, "values": {"band_gap_by_PBE0_in_eV": 2.74}, "notes_on_the_results": {"notes": ["Band gap (PBE0): 2.74 eV, direct, at a point near k = (1, 0, 0.07). r²SCAN+rVV10's own gap is 1.37 eV, and direct. Here k is in the reciprocal axes of the conventional cell."]}, "run_times": {"this_calculation": ["PBE0 single point with band energies (44 atoms, 4 k-points, bands at 1 k-point): 90 s on 32 vCPUs (AMD EPYC)."]}}